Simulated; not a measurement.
{"formula": "GaAlSeS", "space_group": "P3m1", "property": "relaxed structure and formation energy", "method": {"name": "r²SCAN+rVV10", "program": "dft", "known_error": "On layered crystals in our tests, it missed measured formation enthalpies by 0.08 eV per atom and volumes by 1.9% on average. Its competing phases and elements may have used any of our builds. Put on one zero, their energies agreed within 0.13 meV per atom in nine of ten, but about one magnetic run in fifty ended in another state."}, "notes": ["The hull is built from a list of measured and predicted phases of these elements, in the same method. Most of those were relaxed by a learned potential and then loosely by DFT, which in a few left the potential's cell as it was.", "Our list of phases has no other structure of this formula, so none was compared.", "The gap in r²SCAN+rVV10 is typically 20 to 30% too narrow, by our tests."], "values": {"formation_energy_eV_per_atom": -0.835, "energy_above_hull_meV_per_atom": 67, "cohesive_energy_eV_per_atom": 3.97, "band_gap_eV": 1.62, "gap_is_direct": false, "least_direct_gap_eV": 2.27, "density_g_per_cm3": 3.71, "volume_Å3_per_atom": 23.23, "magnetic_order": "none", "dimensions_of_bonding": 2, "is_polar": true, "nearest_neighbours_Å": {"Al–S": 2.33, "Ga–Se": 2.44}, "neighbours": {"Ga": "3 Se at 2.44 Å and 1 Al at 2.48 Å [GaSe₃, with angles of 98°]", "Al": "3 S at 2.33 Å and 1 Ga at 2.48 Å [AlS₃, with angles of 104°]", "Se": "3 Ga at 2.44 Å", "S": "3 Al at 2.33 Å"}, "shortest_distances_of_other_pairs_Å": {"Ga–Ga": 3.67, "Al–Al": 3.67}, "lowest_mixture_of_other_formulas": [{"formula": "Al2S3", "space_group": "I4_1/amd", "share_of_atoms": 0.417, "formation_energy_eV_per_atom": -1.26, "structure_is_from": "the Materials Project"}, {"formula": "GaSe", "space_group": "P-6m2", "share_of_atoms": 0.25, "formation_energy_eV_per_atom": -0.676, "structure_is_from": "the Materials Project"}, {"formula": "Al2Se3", "space_group": "Pnma", "share_of_atoms": 0.208, "formation_energy_eV_per_atom": -0.996, "structure_is_by_analogy": true}, {"formula": "Ga", "share_of_atoms": 0.125}], "energy_above_that_mixture_meV_per_atom": 67}, "structure": {"cell": {"a": 3.673, "c": 7.95}, "sites": [["Ga", "1a", 0, 0, 0], ["Al", "1a", 0, 0, 0.312], ["Se", "1b", "1/3", "2/3", 0.848], ["S", "1c", "2/3", "1/3", 0.4346]], "relaxed_in": "r²SCAN+rVV10", "before_relaxation": {"source": "a calculated one from the Alexandria database", "space_group": "P3m1", "cell": {"a": 3.711, "c": 8.808}, "sites": [["Ga", "1a", 0, 0, 0], ["Al", "1a", 0, 0, 0.2839], ["Se", "1b", "1/3", "2/3", 0.8606], ["S", "1c", "2/3", "1/3", 0.3961]]}}, "notes_on_the_results": {"notes": ["DFT reaches this structure both by itself and after a learned potential has taken the relaxation's first steps. No distortion of lower symmetry was looked for, except any that an order of spins or orbitals brings, so the crystal may be unstable against one.", "Through its 3 Se, Ga shares corners with 6 Ga (Ga–Se–Ga 98°). Through its 3 S, Al shares corners with 6 Al (Al–S–Al 104°).", "The strongest bonds, judged by their lengths, form layers, and the shortest contact between those is Se–S at 3.91 Å.", "The formation energy is relative to α-Ga, fcc Al, trigonal Se and orthorhombic S₈.", "The Al₂Se₃ in the mixture lies 5 meV per atom below a measured form, which is in space group Cc (COD 2310488).", "No moments survive from a start with parallel spins.", "The band gap is indirect, from A to L. The least direct gap lies at A."]}, "run_times": {"relaxation_and_ground_state": ["The learned potential PET-MAD, first guess at the structure, which DFT may not use (4 atoms): 15 s on 4 vCPUs (AMD EPYC).", "r²SCAN+rVV10 single point, 2 runs (4 atoms, 108 k-points, spin-polarised): 8 s each on 4 vCPUs (AMD EPYC).", "r²SCAN+rVV10 relaxation, 4 runs (4 atoms): from 9 s (81 k-points, 5 steps) to 21 s (500 k-points, 5 steps) on 4 vCPUs (AMD EPYC), summing to 52 s.", "r²SCAN+rVV10 single point with band energies, 2 runs (4 atoms, 108 k-points): 6 s (bands at 8 k-points) and 11 s (bands at 71 k-points) on 4 vCPUs (AMD EPYC).", "Together these used 6.7 vCPU-minutes."]}}